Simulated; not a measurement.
{"formula": "Ti2MoRh", "space_group": "P4/mmm", "property": "relaxed structure and formation energy", "method": {"name": "r²SCAN", "program": "dft", "known_error": "On alloys and other crystals with few anions or none in our tests, it missed measured formation enthalpies by 0.05 eV per atom and volumes by 1.5% on average. Its competing phases and elements may have used any of our builds. Put on one zero, their energies agreed within 0.13 meV per atom in nine of ten, but about one magnetic run in fifty ended in another state."}, "notes": ["A learned potential took the relaxation's first steps, and DFT finished it. No distortion of lower symmetry was looked for, except any that an order of spins or orbitals brings, so the crystal may be unstable against one.", "The hull is built from a list of measured and predicted phases of these elements, in the same method. Most of those were relaxed by a learned potential and then loosely by DFT, which in a few left the potential's cell as it was.", "In our tests the cohesive energies of 22 transition metals missed by 0.4 eV per atom on average, and a compound carries its elements' errors in proportion.", "The states at the Fermi level are averaged over about 0.1 eV.", "The formation energy is relative to ω-Ti (lower in r²SCAN than its usual form), bcc Mo and fcc Rh."], "structure": {"cell": {"a": 3.108, "c": 6.278}, "sites": [["Ti", "2g", 0, 0, 0.2474], ["Mo", "1c", 0.5, 0.5, 0], ["Rh", "1d", 0.5, 0.5, 0.5]], "relaxed_in": "r²SCAN", "before_relaxation": {"source": "a calculated one from the Open Quantum Materials Database", "space_group": "P4/mmm", "cell": {"a": 3.116, "c": 6.28}, "sites": [["Ti", "2g", 0, 0, 0.2469], ["Mo", "1c", 0.5, 0.5, 0], ["Rh", "1d", 0.5, 0.5, 0.5]]}}, "values": {"formation_energy_eV_per_atom": -0.537, "energy_above_hull_meV_per_atom": 26, "cohesive_energy_eV_per_atom": 5.65, "band_gap_eV": 0.0, "states_at_fermi_level_per_eV_per_atom": 0.82, "unenhanced_sommerfeld_coefficient_mJ_per_K2_per_mol_of_atoms": 1.92, "density_g_per_cm3": 8.07, "volume_Å3_per_atom": 15.16, "magnetic_order": "none", "dimensions_of_bonding": 3, "is_polar": false, "nearest_neighbours_Å": {"Ti–Mo": 2.69, "Ti–Rh": 2.71}, "neighbours": {"Ti": "4 Mo at 2.69 Å, 4 Rh at 2.71 Å and 6 Ti (5 at 3.11 and 1 at 3.17 Å)", "Mo": "8 Ti at 2.69 Å, 4 Mo at 3.11 Å and 2 Rh at 3.14 Å", "Rh": "8 Ti at 2.71 Å, 4 Rh at 3.11 Å and 2 Mo at 3.14 Å"}, "lowest_mixture_of_other_formulas": [{"formula": "Ti8Mo3Rh5", "space_group": "I4/mmm", "share_of_atoms": 0.667, "formation_energy_eV_per_atom": -0.672, "structure_is_from": "our own calculations"}, {"formula": "Ti2Mo2Rh", "space_group": "I4/mmm", "share_of_atoms": 0.208, "formation_energy_eV_per_atom": -0.499, "structure_is_by_analogy": true}, {"formula": "Ti2Mo", "space_group": "C2/m", "share_of_atoms": 0.125, "formation_energy_eV_per_atom": -0.087, "structure_is_by_analogy": true}], "energy_above_that_mixture_meV_per_atom": 26}, "notes_on_the_results": {"notes": ["Another structure of this formula, one from OQMD in space group P4/mmm too but with its atoms arranged differently, lies 9 meV per atom below the crystal. That structure has a formation energy of −0.546 eV per atom and 15.1 Å³ per atom, and is listed with 4 atoms in its primitive cell. On its own mesh of k-points, that structure's gap is zero in r²SCAN.", "No lower state came from starting with parallel or opposed spins."]}, "run_times": {"relaxation_and_ground_state": ["The learned potential PET-MAD, first guess at the structure, which DFT may not use (4 atoms): 14 s on 4 vCPUs (AMD EPYC).", "r²SCAN single point, 15 runs: from 6 s (4 atoms, 144 k-points, spin-polarised) to 17 s (8 atoms, 256 k-points, spin-polarised, light settings) on 4 vCPUs (AMD EPYC), summing to 2.5 min.", "r²SCAN relaxation (4 atoms, 576 k-points, 4 steps): 11 s on 4 vCPUs (AMD EPYC).", "r²SCAN relaxation (4 atoms, 3,388 k-points, 6 steps): 9 s on 16 vCPUs (AMD EPYC).", "r²SCAN single point with band energies (4 atoms, 810 k-points, bands at 306 k-points): 11 s on 4 vCPUs (AMD EPYC).", "Together these used 15 vCPU-minutes."]}}